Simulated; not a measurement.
{"formula": "HfO2", "space_group": "Pbcn", "property": "spin–orbit splittings at the band edges", "method": {"name": "r²SCAN with spin–orbit coupling", "program": "dft", "known_error": "In our tests on 11 semiconductors with no atom heavier than tellurium, r²SCAN's split-off energies were typically 5% under the measured ones (in Carrier and Wei, arXiv:cond-mat/0403409), while its gaps are usually too narrow, and its spin splittings have had only one test against measurement (Sakano et al., arXiv:1205.3005)."}, "notes": ["The bands, and so the gap, were made self-consistent with spin–orbit coupling, with no atom moved.", "The crystal has an inversion, which with time reversal keeps every level twofold, so no band's spins are split.", "Coordinates of k are in the reciprocal axes of the conventional cell.", "The remaining notes are on the crystal's structure and ground state.", "The gap in r²SCAN is typically 20 to 30% too narrow, by our tests."], "values": {"r²SCAN_gap_without_the_coupling_eV": 5.29, "r²SCAN_gap_with_the_coupling_eV": 5.28, "valence_top_at": "Γ", "conduction_bottom_at": "near k = (0, 0, 0.42)", "valence_spin_splitting_meV": 0, "valence_spin_splitting_coefficient_α_eV_Å": 0, "conduction_spin_splitting_meV": 0, "conduction_spin_splitting_coefficient_α_eV_Å": 0}, "measured": ["Measured on HfO2 (phase not stated): band gap 5.9 eV.", "Measured on HfO2 (P21/c): band gap 5.9 eV.", "Measured on HfO2 (monoclinic, P21/c): band gap 5.8 eV."], "structure": {"cell": {"a": 4.904, "b": 5.741, "c": 5.223}, "sites": [["Hf", "4c", 0, 0.1779, 0.25], ["O", "8d", 0.2253, 0.1072, 0.5778]], "relaxed_in": "r²SCAN", "starting_structure": "a calculated one from the Alexandria database"}, "ground_state": {"method": "r²SCAN", "program": "dft", "energy_above_hull_meV_per_atom": 27, "magnetic_order": "none"}, "notes_on_the_results": {"notes": ["Without the coupling, neither edge is a threefold level that lies clear of the other bands, so no split-off energy is given.", "The remaining notes are on the crystal's structure and ground state.", "The crystal lies 27 meV per atom above another structure of this formula, a measured one (COD 1528988) in space group P2_1/c."]}, "run_times": {"this_property": ["r²SCAN+SOC single point with band energies (12 atoms, 72 k-points, with a search for the band edges over many further k-points): 10 s on 16 vCPUs (AMD EPYC)."]}}